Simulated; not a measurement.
{"formula": "Y2HfCo9", "space_group": "R-3m", "property": "magnetocrystalline anisotropy and orbital moments", "method": {"name": "r²SCAN with spin–orbit coupling, in the projected form, by second variation, summed by tetrahedra, without the spins' canting", "program": "dft", "known_error": "On 20 ferromagnetic metals in our tests, given their measured structures and orders, it had the measured easy direction for 16 and the anisotropy constant within a factor of two for 10, but another order can reverse its sign. r²SCAN has no unique form for spins that can tilt. On 60 random magnets with small cells, in the DFT code but with smearing, older PAW data and coarser k-meshes, the spin–orbit part in its multicollinear form, which we trust less, differed from the projected form's by a median of 21%, and had the other sign for 6."}, "notes": ["The anisotropy field is 2K/M, the magnetic hardness is √(K/μ₀M²), and the bound on the energy product is for a coercivity as large as that field.", "With so heavy an element, second variation can be a third off a self-consistent result.", "The anisotropy is for 0 K, and includes the dipolar energy. We haven't tested the orbital moments against measurements.", "An element's sites are numbered as they come in the structure.", "The remaining notes are on the crystal's structure and ground state.", "r²SCAN puts the magnetic metals Cr, Fe and Co too low in energy beside many of their compounds, so one that has been made can seem unstable, most of all where that element is among its competing phases.", "r²SCAN can give a metal moments that are too large, or that the real one lacks, and can choose the wrong order."], "structure": {"cell": {"a": 4.899, "c": 24.362}, "sites": [["Y", "6c", 0, 0, 0.1407], ["Hf", "3a", 0, 0, 0], ["Co", "3b", 0, 0, 0.5], ["Co", "6c", 0, 0, 0.3294], ["Co", "18h", 0.1711, 0.8289, 0.2537]], "relaxed_in": "r²SCAN", "starting_structure": "a calculated one from the Alexandria database"}, "values": {"anisotropy_constant_MJ_per_m3": 2.35, "anisotropy_energy_meV_per_magnetic_atom": 0.28, "easy_axis": "c", "direction_is_clear_of_the_k_point_error": true, "anisotropy_field_T": 7.3, "magnetic_hardness_parameter": 2.12, "bound_on_the_energy_product_kJ_per_m3": 132, "spin_magnetisation_T": 0.81, "orbital_moments_μB": {"spins along c": {"Y": -0.014, "Hf": -0.045, "Co1": 0.094, "Co2": 0.13, "Co3": 0.093}, "spins along a": {"Y": -0.016, "Hf": -0.045, "Co1": 0.087, "Co2": 0.085, "Co3": 0.089}}}, "ground_state": {"method": "r²SCAN", "program": "dft", "energy_above_hull_meV_per_atom": 99, "magnetic_order": "ferromagnetic"}, "notes_on_the_results": {"notes": ["Spin–orbit coupling is added to the collinear state by second variation. In r²SCAN the spin moments within atomic spheres are Y −0.28, Hf −0.39, Co1 1.52, Co2 1.71, Co3 1.66 μB. The magnetic atoms are taken to be those of Co1, Co2 and Co3.", "The easy axis is c. Spins at right angles to it, along a, cost 0.276 meV per magnetic atom more, so K = 2.35 MJ/m³, to within about 0.04 from the k-points and how they are summed.", "In meV per magnetic atom, the energy along a less that along c is made of +0.271 from spin–orbit coupling in second variation with smearing, −0.002 from removing the smearing and +0.006 from the dipolar fields between the atoms (without a sample's shape). Half the change in each element's spin–orbit energy is Y −0.001, Hf +0.069, Co +0.201. That splits what two elements cause together equally between them, and would add up to the first part if second order were exact.", "Orbital moments are means over a site's atoms, projected on orthogonalised (Löwdin) atomic orbitals, in second variation, and positive where parallel to the atom's spin.", "The dipolar part is summed over the spin density of the run without spin–orbit coupling. It leaves out each atom's field on itself, taking an atom to be all the points that lie nearest to it. With touching spheres as the atoms, it would be +0.007 meV per magnetic atom, in place of +0.006.", "In its projected form, r²SCAN sees the spin density only along the direction that is being tested, so a tilt of the spins away from that direction has no exchange field. Symmetry lets the spins cant when they lie along some of these directions. The projected form leaves out the energy of that canting, which can exceed the whole anisotropy, and reverse its sign.", "By the DFT code's own check, the state without spin–orbit coupling may be unstable. No lower one was sought, and it could have another anisotropy.", "The finest k-mesh has 2,048 points. The directions' energies are summed on it by tetrahedra, which have no smearing but converge more slowly with the k-mesh. The density, the spin and orbital moments and the elements' shares have a Gaussian smearing of 0.1 eV. The PAW data and the cutoff, of 561 eV, are the defaults of the DFT code."]}, "run_times": {"this_property": ["r²SCAN single point (12 atoms, 256 k-points, spin-polarised): 87 s on 4 vCPUs (Intel Xeon).", "NumPy and SciPy, dipolar sum over the spin density: 16 s on 4 vCPUs (Intel Xeon).", "r²SCAN single point with force-theorem magnetic anisotropy, continued from the converged state (12 atoms, 256 k-points, 2,048-point k-mesh for the non-self-consistent bands, spin-polarised): 14 min on 4 vCPUs (Intel Xeon).", "Together these used 64 vCPU-minutes."]}}